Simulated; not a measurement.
{"property": "hyperfine couplings of a paramagnetic defect, as ESR and ENDOR would see them", "host": "hafnon, HfSiO₄", "formula": "HfSiO4", "defect": "Ge on a site of Hf", "symbol": "Ge_Hf", "charge": -1, "spin_S": "1/2", "method": "Every coupling is calculated by DFT, and not measured, in the plane-wave PAW program VASP 6.6.1 (a patched build), with the tensors as in Szász, Hornos, Marsman and Gali (Phys. Rev. B 88, 075202). Each is under its method's name: the screened hybrid HSE06; DD-PBE0, an unscreened hybrid with a share of 1/ε∞ = 0.269 of exact exchange (with ε∞ from r²SCAN in our DFT code); the meta-GGA r²SCAN; or the GGA PBEsol. With less exact exchange a trapped carrier tends to spread further. The cell has 180 sites, on r²SCAN's lattice from our DFT code, with the Γ point alone, a cutoff of 400 eV and the PAW files Ge_d_GW, Hf_sv, O and Si_GW. The starting structure and the spin came from an earlier search over sites, shapes and spins, in r²SCAN and HSE06 in our DFT code. HSE06 relaxed it at that spin, aiming at forces under 0.05 eV/Å. Each method was then made self-consistent at that one structure and spin, from HSE06's orbitals. The contact term includes VASP's perturbative term for the core's polarisation at O, which VASP finds with a GGA's potential in every method. It leaves out the frozen core's polarisation at Ge, Hf and Si. No quadrupole coupling is given for Hf, as the field gradient there depends too much on the PAW file or on spin–orbit coupling. The calculation is scalar-relativistic, with no spin–orbit coupling, and so has no g shift and no orbital term. It has no vibrations either. Nuclear spins, moments and abundances are from EasySpin's table, after Stone (IAEA INDC(NDS)-0658 and 0650).", "lab_check": "For nuclei other than transition-metal guests' own, the method passed its check against 73 measured couplings of 45 centres: HSE06's median error in a coupling's size was 7%, with 65 within 30%. DD-PBE0's was 7%, r²SCAN's 10% and PBEsol's 19%. HSE06's median error in 16 measured quadrupole couplings' sizes was 8%, and 58 of 71 centres had the point group of their source's model. Signs weren't checked, and many of the measured values were read from abstracts or from others' tables. Another 8 measured centres have no finished calculation.", "known_error": "In tests in HSE06 on a few centres, the largest coupling of the atom with the most spin changed by up to 7% in a cell twice as large (5 centres, in SiC, AlN, Si₃N₄ and HfO₂), by up to 3% with a higher cutoff and finer grids (9 centres), and by under 1% when relaxed further (10). In the first two of those tests, weaker couplings changed by up to 11% and 6%. All of those were at the Γ point. For five more centres in smaller cells of InGaZnO₄, In₂O₃ and ZnO, three of them at a mean-value point, the higher cutoff and finer grids changed none by over 4%. In narrower gaps the spin reaches further, and the errors are larger: for Se⁺ in Si, in PBEsol, 512 sites on a mesh changed the nearest Si's coupling by about 20%, and a weaker one by over a factor of two. Each PAW file was tested on a few small radicals or free ions, against all-electron X2C in PySCF in the same functional, with the coupling's operator by our own code. Each isotope below has VASP's error in a for the worst test with s-like spin, and for the worst with pure p or d spin, whose a comes from polarisation alone, where there was such a test. Those errors are percentages of the all-electron HSE06 value, and a positive one lies on the side away from zero. With p or d spin, much of r²SCAN's and PBEsol's difference from HSE06 in a is this error in the core's treatment, so b and the atoms' spins compare the functionals more fairly. The field gradients weren't tested in that way. Quadrupole couplings of B, Zn, Ga, Ge and In may be somewhat off. Searching 47 defects again, with three times the random moves, found a state that was over 0.1 eV lower at 5 of their 154 stable charges (3%), all in oxides.", "definitions": "Couplings are for H = S·A·I, with the state's whole spin S, and include the sign of the isotope's magnetic moment. The isotropic part a is the contact term. The axial part b is half of the dipolar principal value of largest size, so an axial tensor has a + 2b along its axis and a − b across it. At g = 2, 28.0 MHz splits a line by 1 mT. Vzz is the electric field gradient's principal value of largest size, and η is |Vxx − Vyy|/|Vzz|. In the methods other than HSE06, b and Vzz are from the principal values whose axes lie nearest to HSE06's. An atom's spin is the net spin, in electrons, of all the space that is nearer to it than to any other atom, so a vacancy's is shared among its neighbours. The parts by angular momentum are those within its PAW sphere, which misses much of a diffuse orbital and can take in some of a neighbour's. Places are in Å from the defect's middle. They and the axes are in the Cartesian frame of the primitive cell below. A small v is a vacancy.", "notes": ["In the search this charge was never the lowest, at any Fermi level in the gap, so it would be seen only out of equilibrium, as after light or irradiation."], "structure_in_HSE06": {"in_words": "One Ge lies on an 8-fold site of Hf, with 8 O at 2.07 to 2.64 Å.", "atoms_as_element_x_y_z_spin": ["Ge 0.00 0.00 0.00 0.46", "O 2.06 0.01 -0.17 0.08", "O -2.06 0.01 -0.17 0.08", "O 0.00 -1.20 -1.72 0.04", "O 0.00 1.24 -1.73 0.04", "O 0.00 -2.09 0.58 0.08", "O 0.00 2.12 0.58 0.08", "O -1.30 0.01 2.29 0.03", "O 1.30 0.01 2.30 0.03", "Si 0.00 0.02 -2.80 0.00"]}, "spin_on_all_atoms_by_element": {"HSE06": {"Ge": 0.46, "Hf": 0.0, "O": 0.51, "Si": 0.03}, "DD-PBE0": {"Ge": 0.46, "Hf": 0.0, "O": 0.51, "Si": 0.03}, "r²SCAN": {"Ge": 0.45, "Hf": 0.01, "O": 0.51, "Si": 0.03}, "PBEsol": {"Ge": 0.41, "Hf": 0.01, "O": 0.55, "Si": 0.03}}, "isotopes": {"⁷³Ge": {"I": "9/2", "γ/2π_MHz/T": -1.49, "Q_barn": -0.19, "natural_abundance_percent": 7.73, "tests_on_radicals": {"with s-like spin": {"all_electron_a_in_HSE06_MHz": -209, "VASP's_error_percent": {"HSE06": -3, "r²SCAN": -4, "PBEsol": 0}}, "with pure p spin": {"all_electron_a_in_HSE06_MHz": -60.2, "VASP's_error_percent": {"HSE06": -12, "r²SCAN": -18, "PBEsol": 1}}, "VASP's_error_in_b_in_HSE06_percent": -1}}, "¹⁷O": {"I": "5/2", "γ/2π_MHz/T": -5.774, "Q_barn": -0.0256, "natural_abundance_percent": 0.038, "tests_on_radicals": {"with s-like spin": {"all_electron_a_in_HSE06_MHz": -275, "VASP's_error_percent": {"HSE06": 3, "r²SCAN": 15, "PBEsol": 6}}, "with pure p spin": {"all_electron_a_in_HSE06_MHz": -58.8, "VASP's_error_percent": {"HSE06": 5, "r²SCAN": 69, "PBEsol": 19}}, "VASP's_error_in_b_in_HSE06_percent": 2}}, "²⁹Si": {"I": "1/2", "γ/2π_MHz/T": -8.465, "natural_abundance_percent": 4.6832, "tests_on_radicals": {"with s-like spin": {"all_electron_a_in_HSE06_MHz": -416, "VASP's_error_percent": {"HSE06": 1, "r²SCAN": -5, "PBEsol": 2}}, "with pure p spin": {"all_electron_a_in_HSE06_MHz": -145, "VASP's_error_percent": {"HSE06": 3, "r²SCAN": -15, "PBEsol": 8}}, "VASP's_error_in_b_in_HSE06_percent": -1}}, "¹⁷⁷Hf": {"I": "7/2", "γ/2π_MHz/T": 1.728, "Q_barn": 3.37, "natural_abundance_percent": 18.6, "tests_on_radicals": {"with pure d spin": "none", "with s-like spin": {"all_electron_a_in_HSE06_MHz": 511, "VASP's_error_percent": {"HSE06": 10, "r²SCAN": 10, "PBEsol": 12}}, "VASP's_error_in_b_in_HSE06_percent": -7}}}, "about_the_shells": "No symmetry was imposed on the runs. The approximate point group has those of the crystal's operations that keep the nearby atoms within 0.07 Å (0.2 Å in a flexible network, if its bonds match), and the main spins and their couplings within 15%, in HSE06 or on a mesh if one was run. Spins and tensors are averaged over it, since the supercell and its k-point often have less symmetry than the defect. Where they split like nuclei by more than that, the group found is too low. A shell is the nuclei of one element that lie about as far from the defect's middle and whose principal values match within about 5% of the largest, by symmetry or by chance. Its values are their mean, and its place, neighbours and axis are those of one of them. Only the defect's own atoms, those with the most spin and the most strongly coupled are given, and none that lies nearly as close to the defect's image in the next cell. The values are for one frozen structure, whose spin can be gathered on fewer atoms than ESR finds. A real centre that hops or tunnels between like distortions shows their average, and one on another of the host's sites may differ.", "approximate_point_group": "C2v", "shells": [{"nucleus": "⁷³Ge", "count": 1, "role": "the defect's own and the one with the most spin in HSE06", "place_Å": "0.00 0.00 0.00", "neighbours": "6 O at 2.07 to 2.20 Å", "spin_on_each_atom": {"HSE06": 0.46, "DD-PBE0": 0.46, "r²SCAN": 0.453, "PBEsol": 0.411}, "spin_in_its_sphere_in_HSE06": {"s": 0.444, "p": 0.034}, "isotropic_a_MHz": {"HSE06": -1632, "DD-PBE0": -1650, "r²SCAN": -1580, "PBEsol": -1455}, "axial_b_MHz": {"HSE06": -3.71, "DD-PBE0": -3.76, "r²SCAN": -4.09, "PBEsol": -2.77}, "principal_values_in_HSE06_MHz": [-1639, -1629, -1628], "quadrupole_coupling_eQVzz/h_MHz": {"HSE06": -6.37, "DD-PBE0": -6.44, "r²SCAN": -7.28, "PBEsol": -4.57}, "η_in_HSE06": 0.96}, {"nucleus": "¹⁷O", "count": 2, "place_Å": "2.06 0.01 -0.17", "from_the_nearest_atom_with_the_most_spin_Å": 2.07, "neighbours": "1 Si at 1.63 Å, 1 Ge at 2.07 Å and 1 Hf at 2.23 Å", "spin_on_each_atom": {"HSE06": 0.082, "DD-PBE0": 0.083, "r²SCAN": 0.082, "PBEsol": 0.084}, "spin_in_its_sphere_in_HSE06": {"s": 0.012, "p": 0.064}, "isotropic_a_MHz": {"HSE06": -103, "DD-PBE0": -104, "r²SCAN": -102, "PBEsol": -91.4}, "core's_part_of_a_in_HSE06_MHz": 9.07, "axial_b_MHz": {"HSE06": -12.7, "DD-PBE0": -12.8, "r²SCAN": -12.7, "PBEsol": -12.4}, "principal_values_in_HSE06_MHz": [-128, -90.3, -89.9], "axis_of_b_in_HSE06": "1.00 0.00 -0.01", "quadrupole_coupling_eQVzz/h_MHz": {"HSE06": 4.07, "DD-PBE0": 4.06, "r²SCAN": 3.88, "PBEsol": 3.84}, "η_in_HSE06": 0.9}, {"nucleus": "¹⁷O", "count": 2, "place_Å": "0.00 -2.09 0.58", "from_the_nearest_atom_with_the_most_spin_Å": 2.17, "neighbours": "1 Si at 1.62 Å, 1 Ge at 2.17 Å and 1 Hf at 2.18 Å", "spin_on_each_atom": {"HSE06": 0.081, "DD-PBE0": 0.081, "r²SCAN": 0.083, "PBEsol": 0.084}, "spin_in_its_sphere_in_HSE06": {"s": 0.011, "p": 0.062}, "isotropic_a_MHz": {"HSE06": -94.5, "DD-PBE0": -95.6, "r²SCAN": -97.9, "PBEsol": -83.2}, "core's_part_of_a_in_HSE06_MHz": 8.96, "axial_b_MHz": {"HSE06": -12.4, "DD-PBE0": -12.5, "r²SCAN": -12.7, "PBEsol": -12.3}, "principal_values_in_HSE06_MHz": [-119, -82.2, -82.0], "axis_of_b_in_HSE06": "0.00 1.00 0.04", "quadrupole_coupling_eQVzz/h_MHz": {"HSE06": 3.54, "DD-PBE0": 3.53, "r²SCAN": 3.37, "PBEsol": 3.36}, "η_in_HSE06": 0.85}, {"nucleus": "¹⁷O", "count": 2, "place_Å": "0.00 -1.20 -1.72", "from_the_nearest_atom_with_the_most_spin_Å": 2.1, "neighbours": "1 Si at 1.62 Å, 1 Ge at 2.10 Å and 1 Hf at 2.12 Å", "spin_on_each_atom": {"HSE06": 0.038, "DD-PBE0": 0.038, "r²SCAN": 0.036, "PBEsol": 0.041}, "spin_in_its_sphere_in_HSE06": {"s": 0.002, "p": 0.03}, "isotropic_a_MHz": {"HSE06": -14.4, "DD-PBE0": -14.7, "r²SCAN": -14.1, "PBEsol": -11.8}, "core's_part_of_a_in_HSE06_MHz": 5.01, "axial_b_MHz": {"HSE06": -6.62, "DD-PBE0": -6.68, "r²SCAN": -6.27, "PBEsol": -6.55}, "principal_values_in_HSE06_MHz": [-27.7, -7.86, -7.73], "axis_of_b_in_HSE06": "0.00 0.51 0.86", "quadrupole_coupling_eQVzz/h_MHz": {"HSE06": 3.46, "DD-PBE0": 3.46, "r²SCAN": 3.25, "PBEsol": 3.19}, "η_in_HSE06": 0.48}, {"nucleus": "²⁹Si", "count": 2, "place_Å": "3.27 0.01 -1.26", "from_the_nearest_atom_with_the_most_spin_Å": 3.5, "neighbours": "4 O at 1.62 to 1.63 Å", "spin_on_each_atom": {"HSE06": 0.006, "DD-PBE0": 0.006, "r²SCAN": 0.006, "PBEsol": 0.007}, "spin_in_its_sphere_in_HSE06": {"s": 0.002, "p": 0.004, "d": 0.002}, "isotropic_a_MHz": {"HSE06": -19.9, "DD-PBE0": -19.8, "r²SCAN": -20.6, "PBEsol": -21.4}, "axial_b_MHz": {"HSE06": -1.95, "DD-PBE0": -1.96, "r²SCAN": -1.93, "PBEsol": -1.9}, "principal_values_in_HSE06_MHz": [-23.8, -17.9, -17.9], "axis_of_b_in_HSE06": "-0.60 0.00 0.80"}, {"nucleus": "¹⁷O", "count": 2, "place_Å": "1.30 0.01 2.30", "from_the_nearest_atom_with_the_most_spin_Å": 2.64, "neighbours": "1 Si at 1.60 Å and 1 Hf at 2.01 Å", "spin_on_each_atom": {"HSE06": 0.029, "DD-PBE0": 0.029, "r²SCAN": 0.029, "PBEsol": 0.031}, "spin_in_its_sphere_in_HSE06": {"s": 0.001, "p": 0.018}, "isotropic_a_MHz": {"HSE06": -10.1, "DD-PBE0": -10.3, "r²SCAN": -12.4, "PBEsol": -6.86}, "core's_part_of_a_in_HSE06_MHz": 3.08, "axial_b_MHz": {"HSE06": -4.21, "DD-PBE0": -4.22, "r²SCAN": -4.44, "PBEsol": -4.32}, "principal_values_in_HSE06_MHz": [-18.5, -5.88, -5.88], "axis_of_b_in_HSE06": "0.53 0.00 0.85", "quadrupole_coupling_eQVzz/h_MHz": {"HSE06": -3.46, "DD-PBE0": -3.46, "r²SCAN": -3.24, "PBEsol": -3.07}, "η_in_HSE06": 0.02}, {"nucleus": "²⁹Si", "count": 2, "place_Å": "0.00 3.28 1.71", "from_the_nearest_atom_with_the_most_spin_Å": 3.7, "neighbours": "4 O at 1.62 to 1.63 Å", "spin_on_each_atom": {"HSE06": 0.005, "DD-PBE0": 0.005, "r²SCAN": 0.005, "PBEsol": 0.005}, "spin_in_its_sphere_in_HSE06": {"s": 0.001, "p": 0.003, "d": 0.002}, "isotropic_a_MHz": {"HSE06": -13.1, "DD-PBE0": -13.0, "r²SCAN": -13.5, "PBEsol": -14.6}, "axial_b_MHz": {"HSE06": -1.55, "DD-PBE0": -1.55, "r²SCAN": -1.56, "PBEsol": -1.55}, "principal_values_in_HSE06_MHz": [-16.2, -11.6, -11.5], "axis_of_b_in_HSE06": "0.00 0.54 0.84"}, {"nucleus": "¹⁷⁷Hf", "count": 4, "place_Å": "0.00 6.59 0.23", "from_the_nearest_atom_with_the_most_spin_Å": 6.59, "neighbours": "8 O at 2.10 to 2.26 Å", "spin_on_each_atom": {"HSE06": 0.001, "DD-PBE0": 0.001, "r²SCAN": 0.001, "PBEsol": 0.002}, "spin_in_its_sphere_in_HSE06": {"d": 0.001}, "isotropic_a_MHz": {"HSE06": 3.03, "DD-PBE0": 2.94, "r²SCAN": 3.41, "PBEsol": 4.35}, "axial_b_MHz": {"HSE06": 0.2, "DD-PBE0": 0.19, "r²SCAN": 0.21, "PBEsol": 0.27}, "principal_values_in_HSE06_MHz": [3.42, 2.85, 2.81], "axis_of_b_in_HSE06": "0.00 0.97 -0.24"}], "agreement_between_methods": {"about": "Each is against HSE06. The overlap is 1 − Σ|s − s′|/Σ(|s| + |s′|) over all atoms, and is 1 where their spins are the same. The counts and the mean are over the shells above that have a principal value of 5 MHz or more in HSE06, and the mean is of the changes' sizes, in the principal value whose axis lies nearest to that of HSE06's largest. DD-PBE0 has nearly HSE06's share of exact exchange in this host, so their agreement is little test.", "DD-PBE0": {"overlap_of_the_atoms'_spins": 1.0, "shells_with_the_same_sign_of_a": "7 of 7", "same_strongest_shell": true, "mean_change_in_the_largest_principal_value_percent": 1}, "r²SCAN": {"overlap_of_the_atoms'_spins": 0.99, "shells_with_the_same_sign_of_a": "7 of 7", "same_strongest_shell": true, "mean_change_in_the_largest_principal_value_percent": 4}, "PBEsol": {"overlap_of_the_atoms'_spins": 0.95, "shells_with_the_same_sign_of_a": "7 of 7", "same_strongest_shell": true, "mean_change_in_the_largest_principal_value_percent": 10}}, "host_crystal": {"space_group": "I4_1/amd", "primitive_cell_Å": ["3.2906 3.2906 2.9854", "-3.2906 -3.2906 2.9854", "3.2906 -3.2906 -2.9854"], "supercell_matrix": [[3, 1, 1], [-1, 0, 2], [-2, -3, -2]], "nearest_image_Å": 13.7}, "run_times": ["a rough start in PBEsol or PBEsol+U, an HSE06 relaxation, and the couplings in HSE06 and then in the three other methods, in VASP (180 atoms): 11,454 s on 16 vCPUs (AMD EPYC)."]}